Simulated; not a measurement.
{"formula": "NbZn3", "space_group": "Pm-3m", "property": "plasma frequency and Fermi velocity", "method": {"name": "r²SCAN", "program": "The DFT code and BoltzTraP2 26.3.1", "known_error": "In our tests on 28 metals, its plasma frequencies missed the measured ones by 13% in the median and were mostly too high, most of all in the magnets Fe and FeSn, at 1.7 and 2.6 times the measured."}, "notes": ["BoltzTraP2 interpolated the bands from 140 irreducible k-points. The sums over the Fermi surface are at 300 K, without spin–orbit coupling. The plasma frequency is Drude's, unscreened. All electrons are taken to have one mean free path λ, which isn't calculated. Correlations that make electrons heavier are left out."], "structure": {"cell": {"a": 3.901}, "sites": [["Nb", "1a", 0, 0, 0], ["Zn", "3c", 0, 0.5, 0.5]], "relaxed_in": "r²SCAN", "starting_structure": "a measured one from the Crystallography Open Database"}, "values": {"plasma_frequency_eV": 4.7, "rms_fermi_velocity_1e5_m_per_s": 6.3, "resistivity_times_mean_free_path_1e-16_ohm_m2": 14.8}, "ground_state": {"method": "r²SCAN", "program": "dft", "energy_above_hull_meV_per_atom": 0, "magnetic_order": "none"}, "run_times": {"this_property": ["r²SCAN single point with band energies, 3 runs (4 atoms, 686 k-points): from 2 s (bands at 60 k-points) to 4 s (bands at 320 k-points) on 4 vCPUs (AMD EPYC), summing to 9 s.", "BoltzTraP2, band interpolation and Boltzmann transport, 2 runs (4 atoms, 4 bands): 10 s (60 irreducible k-points) and 12 s (140 irreducible k-points) on 4 vCPUs (Intel Xeon).", "Together these used 2.1 vCPU-minutes."]}}